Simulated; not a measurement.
{"formula": "Cs2AgBr7", "space_group": "I4/mmm", "property": "refractive index and optical absorption", "method": {"name": "r²SCAN+rVV10 by independent particles, moved to HSE06's gap, without excitons, local fields, phonons or spin–orbit coupling", "program": "dft", "known_error": "In our tests on 54 crystals with direct gaps over 1.2 eV, it missed the refractive index measured below the gap by 3% on average, while Abbe numbers were about a quarter too high, and absorption near the edge was often only half the measured."}, "notes": ["Local fields, which are strong in a molecule or a molecular ion, would lower the index most along its bonds, and can halve the birefringence.", "The onsets share the error of HSE06's gap. In our tests on 80 compounds of Cu or Ag, HSE06 missed the measured gap by 0.35 eV on average, and was usually too narrow.", "Coordinates of k are in the reciprocal axes of the conventional cell.", "The remaining notes are on the crystal's structure and ground state.", "r²SCAN+rVV10 puts Cu's and Ag's filled d levels too high, so such a compound's gap is typically 1 to 2 eV too narrow, and can close."], "caution": "Some of these results are doubtful; see the notes after them.", "structure": {"cell": {"a": 7.649, "c": 11.749}, "sites": [["Cs", "4d", 0, 0.5, 0.25], ["Ag", "2a", 0, 0, 0], ["Br", "2b", 0, 0, 0.5], ["Br", "4e", 0, 0, 0.2143], ["Br", "8h", 0.2556, 0.2556, 0]], "relaxed_in": "r²SCAN+rVV10", "starting_structure": "a calculated one from the Alexandria database"}, "values": {"refractive_index_at_long_wavelengths": 4.37, "electronic_permittivity": 21.5, "refractive_index_at_589_nm": 1.59, "refractive_index_at_589_nm_by_polarisation": {"across c": 1.2, "along c": 2.37}, "birefringence_at_long_wavelengths": 3.327, "birefringence_at_589_nm": 1.167, "abbe_number": null, "onset_of_direct_absorption_at_1_per_μm_eV": 0.51, "onset_above_band_gap_eV": 0.03, "onset_of_direct_absorption_at_10_per_μm_eV": 0.79, "direct_absorption_at_589_nm_per_μm": 51, "efficiency_of_an_ideal_solar_cell_0.5_μm_thick_by_direct_absorption_percent": 13.3}, "ground_state": {"method": "r²SCAN+rVV10", "program": "dft", "energy_above_hull_meV_per_atom": 60, "magnetic_order": "none"}, "notes_on_the_results": {"notes": ["Every transition is moved up by 0.24 eV, which makes the least direct gap 0.50 eV, as in HSE06. The band gap in HSE06 is 0.47 eV, and without phonons nothing is absorbed between the two.", "The transition across r²SCAN+rVV10's least direct gap, at a point near k = (0, 0, 0.46), is allowed: its Kane energy 2|p|²/m is 3.37 eV, as a mean over polarisations (5.0 across c and 0.00 along c). That is summed over the 2 transitions within about 0.03 eV of the lowest.", "Some polarisation reaches 1 per μm at 0.50 eV, and at 1.09 eV all of them do, a spread of 0.59 eV. By axis, it is first reached at 0.50 eV across c and 1.09 eV along c.", "Up to 8 eV, the mean ε₂, smoothed by 0.1 eV, has peaks of 47 at 1.0 eV and 4.1 at 7.8 eV.", "Light of 589 nm lies above the direct gap, so the index there is the real part of a complex one, which we haven't tested and which can change fast with the wavelength. The mean index doesn't rise from 656 nm to 486, where it is 1.96 and 1.30, so it has no Abbe number.", "The mean indices, the absorption, its onsets and the efficiency are from n and k averaged over the three principal polarisations, whose permittivities are the eigenvalues of the complex tensor. The electronic permittivity is the mean of those eigenvalues in the static limit, and so needn't be the mean index squared. At 589 nm the three polarisations have indices of 1.20, 1.20 and 2.37, and coefficients 4πk/λ of 66, 66 and 21 per μm. Where the polarisations differ much, a real film or powder can be far from their mean, depending on its grains' size and orientation. For the first and second polarisations, ε₁ is negative, and a flat face would reflect 67% of the light, so the coefficient says how fast light dies away inside the crystal, and not how much of a beam is absorbed. Strong transitions at lower photon energies push at least one polarisation's ε₁ near or below zero there. Local fields and those transitions' lifetimes would move and weaken that resonance, so the values at this wavelength are only rough.", "Sunlight (AM1.5G) offers 66.8 mA/cm² above the band gap of 0.47 eV, of which a film 500 nm thick on a mirror, with no reflection at its front, absorbs 66.2. With only the radiative loss of a perfect absorber with that gap, a film's efficiency would be 13.3%.", "Where absorption is strong near so narrow a direct gap, a small error in that gap changes the index greatly, even at long wavelengths. So the index, the permittivity and any birefringence may be far off.", "Spin–orbit coupling, which is left out, narrows the least direct gap by 0.12 eV, and may move the onsets by as much."]}, "run_times": {"this_property": ["HSE06 single point with band energies, 4 runs (10 atoms, 75 k-points): from 22 s to 27 s (both of those: bands at 5 k-points) on 16 vCPUs (Intel Xeon), summing to 97 s.", "HSE06 single point (10 atoms, 75 k-points): 16 s on 16 vCPUs (Intel Xeon).", "r²SCAN+rVV10 single point with independent-particle optics (10 atoms, 5×5×5 k-mesh, 102 bands, k·p interpolation between the k-points): 92 s on 4 vCPUs (Intel Xeon).", "r²SCAN+rVV10 single point with independent-particle optics (10 atoms, 5×5×5 k-mesh, 1 k-point for the optics, 14 empty bands): 60 s on 4 vCPUs (Intel Xeon).", "Together these used 40 vCPU-minutes."]}}